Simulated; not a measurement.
{"formula": "Ac(CN2)F", "space_group": "Cmcm", "property": "spin–orbit splittings at the band edges", "method": {"name": "r²SCAN with spin–orbit coupling", "program": "dft", "known_error": "In our tests on 11 semiconductors with no atom heavier than tellurium, r²SCAN's split-off energies were typically 5% under the measured ones (in Carrier and Wei, arXiv:cond-mat/0403409), while its gaps are usually too narrow, and its spin splittings have had only one test against measurement (Sakano et al., arXiv:1205.3005)."}, "notes": ["The bands, and so the gap, were made self-consistent with spin–orbit coupling, with no atom moved.", "The crystal has an inversion, which with time reversal keeps every level twofold, so no band's spins are split.", "Coordinates of k are in the reciprocal axes of the conventional cell.", "The remaining notes are on the crystal's structure and ground state.", "The gap in r²SCAN is typically 20 to 30% too narrow, by our tests."], "structure": {"cell": {"a": 4.057, "b": 8.829, "c": 8.087}, "sites": [["Ac", "4c", 0, 0.2792, 0.25], ["C", "4a", 0, 0, 0], ["N", "8f", 0, 0.13, 0.5523], ["F", "4c", 0, 0.5803, 0.25]], "relaxed_in": "r²SCAN", "starting_structure": "a guess, made by putting other elements into another crystal's structure, and relaxing or resizing it with learned potentials"}, "values": {"r²SCAN_gap_without_the_coupling_eV": 3.66, "r²SCAN_gap_with_the_coupling_eV": 3.65, "valence_top_at": "zone-boundary point k = (0, 1, 0)", "conduction_bottom_at": "zone-boundary point k = (0, 1, 0)", "valence_spin_splitting_meV": 0, "valence_spin_splitting_coefficient_α_eV_Å": 0, "conduction_spin_splitting_meV": 0, "conduction_spin_splitting_coefficient_α_eV_Å": 0}, "ground_state": {"method": "r²SCAN", "program": "dft", "energy_above_hull_meV_per_atom": 0, "magnetic_order": "none"}, "notes_on_the_results": {"notes": ["Without the coupling, neither edge is a threefold level that lies clear of the other bands, so no split-off energy is given."]}, "run_times": {"this_property": ["r²SCAN+SOC single point with band energies (10 atoms, 81 k-points, with a search for the band edges over many further k-points): 27 s on 16 vCPUs (AMD EPYC)."]}}